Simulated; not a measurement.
{"formula": "K2MnV2O7", "space_group": "P-42_1m", "property": "phonon spectrum", "method": {"name": "harmonic phonons by finite displacements in r²SCAN+U", "program": "The DFT code for the forces and phonopy 4.13 for the interpolation, with our own scripts for the force constants and sums", "known_error": "In our tests of r²SCAN on magnetic insulators, mostly with a U, the highest optical frequency at Γ, without any longitudinal shift, was typically 1% from the measured one and at worst 35% (17 crystals), and the entropy, which lacks the spins' part, up to 22% too low (4)."}, "notes": ["The force constants are from frozen waves at 6 distinct wavevectors, on a superlattice that is at least 11 Å across.", "The LO–TO splitting is from Born charges and ε∞ found by perturbation theory with PBEsol+U, on the crystal as relaxed in PBEsol+U, with a U of 3.9 eV on Mn and 2.4 eV on V, so the longitudinal modes and the highest frequency are less sure than the rest.", "The optical frequencies at Γ are without the shift of the longitudinal modes.", "The sums over the modes are given whether or not the crystal survives to each temperature, and leave out anharmonicity, thermal expansion and the spins' part.", "An instability between the calculated wavevectors could be missed, as could a weak one to a uniform strain.", "The Debye temperature is that of a Debye spectrum with the same mean frequency, and can lie far from the usual one, which rests on the sound waves.", "The dispersion's lines are in the reciprocal axes of the conventional cell, and run from Γ up to the wave that doubles the primitive cell. A point with * is interpolated, which is least sure for the lowest branches, and can make a real mode imaginary. At ζ = 0 the longitudinal modes have their shift for that direction.", "The remaining notes are on the crystal's structure and ground state.", "In our tests on oxides of divalent Mn or Ni, the gap in r²SCAN with a U was mostly too narrow, by up to 1.8 eV.", "r²SCAN+U can choose the wrong magnetic order, or give one to a crystal that really has none."], "structure": {"cell": {"a": 8.607, "c": 5.527}, "sites": [["K", "4e", 0.1612, 0.6612, 0.4904], ["Mn", "2a", 0, 0, 0], ["V", "4e", 0.3597, 0.8597, 0.0566], ["O", "2c", 0, 0.5, 0.8401], ["O", "4e", 0.3549, 0.8549, 0.7582], ["O", "8f", 0.0877, 0.1852, 0.8215]], "relaxed_in": "r²SCAN+U (U = 1.7 eV on Mn and 1 eV on V)", "starting_structure": "a calculated one from the Materials Project"}, "values": {"has_imaginary_modes": false, "highest_frequency_cm-1": 977, "optical_frequencies_at_gamma_cm-1": [54, 54, 59, 71, 87, 88, 88, 95, 95, 98, 98, 102, 102, 106, 110, 114, 115, 115, 129, 139, 140, 140, 161, 172, 172, 176, 186, 190, 216, 216, 220, 223, 240, 240, 259, 287, 287, 311, 313, 338, 338, 342, 351, 364, 364, 378, 382, 413, 413, 442, 456, 460, 460, 518, 527, 768, 768, 812, 824, 824, 869, 870, 875, 875, 909, 917, 917, 927, 928], "highest_longitudinal_frequency_at_gamma_cm-1": 975, "frequencies_at_zone_boundary_cm-1": {"X": [37, 37, 49, 49, 67, 67, 74, 74, 81, 81, 89, 89, 98, 98, 104, 104, 109, 109, 109, 109, 126, 126, 147, 147, 158, 158, 179, 179, 184, 184, 188, 188, 214, 214, 236, 236, 248, 248, 281, 281, 321, 321, 341, 341, 354, 354, 360, 360, 390, 390, 402, 402, 452, 452, 464, 464, 523, 523, 781, 781, 818, 818, 868, 868, 875, 875, 907, 907, 923, 923, 927, 927], "Z": [49, 49, 56, 62, 62, 71, 72, 77, 77, 77, 80, 80, 84, 84, 89, 98, 98, 99, 99, 110, 129, 129, 137, 137, 148, 159, 173, 173, 173, 188, 188, 215, 215, 222, 231, 242, 242, 253, 291, 291, 309, 312, 337, 337, 350, 355, 362, 362, 384, 387, 414, 414, 435, 451, 451, 459, 521, 522, 761, 761, 823, 823, 824, 866, 870, 870, 873, 892, 935, 935, 948, 977], "A": [51, 51, 57, 57, 59, 59, 74, 74, 80, 80, 85, 85, 87, 87, 94, 94, 103, 103, 115, 115, 121, 121, 136, 136, 165, 165, 170, 170, 174, 174, 193, 193, 215, 215, 237, 237, 262, 262, 266, 266, 325, 325, 339, 339, 352, 352, 361, 361, 392, 392, 409, 409, 437, 437, 453, 453, 522, 522, 775, 775, 819, 819, 861, 861, 870, 870, 882, 882, 942, 942, 955, 955], "R": [52, 52, 62, 62, 65, 65, 69, 69, 76, 76, 80, 80, 88, 88, 93, 93, 103, 103, 112, 112, 126, 126, 133, 133, 165, 165, 171, 171, 179, 179, 188, 188, 215, 215, 240, 240, 246, 246, 283, 283, 321, 321, 343, 343, 353, 353, 358, 358, 395, 395, 404, 404, 445, 445, 449, 449, 521, 521, 770, 770, 822, 822, 859, 859, 872, 872, 877, 877, 938, 938, 960, 960], "M": [53, 53, 61, 61, 61, 61, 67, 67, 80, 80, 85, 85, 97, 97, 104, 104, 109, 109, 119, 119, 121, 121, 137, 137, 163, 163, 175, 175, 179, 179, 197, 197, 214, 214, 234, 234, 265, 265, 269, 269, 323, 323, 339, 339, 347, 347, 364, 364, 386, 386, 407, 407, 445, 445, 471, 471, 526, 526, 776, 776, 819, 819, 867, 867, 871, 871, 907, 907, 926, 926, 926, 926]}, "dispersion_cm-1": {"(ζ, 0, 0)": {"ζ = 0": [0, 0, 0, 54, 54, 59, 71, 87, 88, 90, 95, 97, 97, 98, 102, 103, 107, 110, 114, 115, 124, 129, 139, 140, 140, 161, 172, 176, 179, 186, 190, 216, 219, 220, 223, 240, 242, 259, 287, 295, 311, 313, 338, 342, 346, 351, 365, 365, 378, 382, 413, 421, 442, 456, 460, 461, 518, 527, 768, 796, 812, 824, 869, 870, 871, 875, 905, 909, 917, 922, 927, 928], "ζ = 1/4*": [22, 27, 43, 51, 56, 60, 75, 84, 85, 86, 88, 91, 96, 99, 101, 106, 108, 110, 111, 112, 126, 132, 135, 144, 153, 159, 174, 176, 180, 185, 197, 205, 205, 223, 230, 236, 244, 257, 284, 285, 316, 319, 340, 342, 350, 351, 362, 364, 381, 388, 405, 415, 447, 456, 461, 462, 520, 526, 772, 791, 814, 822, 867, 869, 874, 875, 906, 908, 920, 922, 927, 928], "ζ = 1/2": [37, 37, 49, 49, 67, 67, 74, 74, 81, 81, 89, 89, 98, 98, 104, 104, 109, 109, 109, 109, 126, 126, 147, 147, 158, 158, 179, 179, 184, 184, 188, 188, 214, 214, 236, 236, 248, 248, 281, 281, 321, 321, 341, 341, 354, 354, 360, 360, 390, 390, 402, 402, 452, 452, 464, 464, 523, 523, 781, 781, 818, 818, 868, 868, 875, 875, 907, 907, 923, 923, 927, 927]}, "(ζ, ζ, 0)": {"ζ = 0": [0, 0, 0, 54, 54, 59, 71, 87, 88, 90, 95, 97, 97, 98, 102, 103, 107, 110, 114, 115, 124, 129, 139, 140, 140, 161, 172, 176, 179, 186, 190, 216, 219, 220, 223, 240, 242, 259, 287, 295, 311, 313, 338, 342, 346, 351, 365, 365, 378, 382, 413, 421, 442, 456, 460, 461, 518, 527, 768, 796, 812, 824, 869, 870, 871, 875, 905, 909, 917, 922, 927, 928], "ζ = 1/4*": [32, 33, 49, 59, 59, 63, 74, 74, 81, 86, 87, 91, 95, 96, 100, 104, 107, 111, 114, 118, 121, 131, 135, 147, 150, 167, 173, 175, 182, 185, 187, 202, 209, 221, 234, 236, 243, 263, 276, 285, 319, 319, 339, 341, 348, 354, 360, 364, 382, 394, 399, 411, 447, 454, 463, 467, 521, 527, 772, 787, 815, 822, 866, 868, 874, 874, 907, 907, 922, 923, 927, 927], "ζ = 1/2": [53, 53, 61, 61, 61, 61, 67, 67, 80, 80, 85, 85, 97, 97, 104, 104, 109, 109, 119, 119, 121, 121, 137, 137, 163, 163, 175, 175, 179, 179, 197, 197, 214, 214, 234, 234, 265, 265, 269, 269, 323, 323, 339, 339, 347, 347, 364, 364, 386, 386, 407, 407, 445, 445, 471, 471, 526, 526, 776, 776, 819, 819, 867, 867, 871, 871, 907, 907, 926, 926, 926, 926]}, "(0, 0, ζ)": {"ζ = 0": [0, 0, 0, 54, 54, 59, 71, 87, 88, 88, 95, 95, 97, 98, 102, 102, 110, 114, 115, 115, 118, 129, 140, 140, 145, 163, 172, 172, 176, 190, 212, 216, 216, 220, 223, 240, 240, 259, 287, 287, 311, 313, 338, 338, 342, 351, 365, 365, 378, 382, 413, 413, 448, 456, 460, 460, 518, 529, 768, 768, 812, 824, 824, 869, 875, 875, 877, 909, 917, 917, 928, 975], "ζ = 1/4*": [32, 32, 55, 57, 62, 62, 71, 77, 77, 82, 90, 91, 91, 92, 95, 100, 100, 108, 108, 108, 118, 136, 138, 138, 145, 157, 173, 173, 177, 189, 202, 215, 215, 221, 227, 241, 241, 256, 289, 289, 310, 312, 338, 338, 345, 354, 363, 363, 381, 385, 413, 413, 441, 455, 455, 458, 518, 527, 765, 765, 818, 823, 823, 868, 872, 872, 875, 901, 927, 927, 938, 977], "ζ = 1/2": [49, 49, 56, 62, 62, 71, 72, 77, 77, 77, 80, 80, 84, 84, 89, 98, 98, 99, 99, 110, 129, 129, 137, 137, 148, 159, 173, 173, 173, 188, 188, 215, 215, 222, 231, 242, 242, 253, 291, 291, 309, 312, 337, 337, 350, 355, 362, 362, 384, 387, 414, 414, 435, 451, 451, 459, 521, 522, 761, 761, 823, 823, 824, 866, 870, 870, 873, 892, 935, 935, 948, 977]}}, "density_of_states": {"bin_width_cm-1": 50, "percent_of_modes": [3, 19, 12, 10, 7, 4, 7, 8, 5, 3, 3, 0, 0, 0, 0, 3, 3, 7, 5, 1]}, "mean_frequency_cm-1": 346, "mean_frequency_by_element_cm-1": {"K": 115, "Mn": 193, "V": 410, "O": 415}, "debye_temperature_of_the_mean_frequency_K": 663, "widest_gap_cm-1": 232, "branch_groups": [{"branches": 40, "range_cm-1": [0, 295], "kinetic_energy_percent": {"O": 44, "K": 30, "V": 13, "Mn": 12}}, {"branches": 2, "range_cm-1": [309, 325], "kinetic_energy_percent": {"O": 61, "V": 31}}, {"branches": 6, "range_cm-1": [337, 365], "kinetic_energy_percent": {"O": 81, "V": 18}}, {"branches": 4, "range_cm-1": [378, 421], "kinetic_energy_percent": {"O": 82, "Mn": 14}}, {"branches": 4, "range_cm-1": [435, 471], "kinetic_energy_percent": {"O": 82}}, {"branches": 2, "range_cm-1": [518, 529], "kinetic_energy_percent": {"V": 54, "O": 46}}, {"branches": 2, "range_cm-1": [761, 796], "kinetic_energy_percent": {"O": 75, "V": 25}}, {"branches": 8, "range_cm-1": [812, 909], "kinetic_energy_percent": {"O": 76, "V": 24}}, {"branches": 4, "range_cm-1": [917, 977], "kinetic_energy_percent": {"O": 76, "V": 24}}], "zero_point_energy_meV_per_atom": 64.3, "vibrational_free_energy_meV_per_atom": {"50 K": 64, "100 K": 61, "200 K": 47, "298 K": 25, "600 K": -79, "1000 K": -272}, "vibrational_entropy_J_per_K_mol_atoms": {"50 K": 3.1, "100 K": 8.7, "200 K": 18.0, "298 K": 25.1, "600 K": 40.0, "1000 K": 52.0}, "isochoric_heat_capacity_J_per_K_mol_atoms": {"50 K": 5.6, "100 K": 10.7, "200 K": 16.2, "298 K": 19.2, "600 K": 22.9, "1000 K": 24.1}, "isochoric_specific_heat_at_298_K_J_per_g_K": 0.664, "mean_on_site_force_constant_N_per_m": {"K": 36, "Mn": 171, "V": 806, "O": 243}, "rms_displacement_along_one_axis_at_298_K_Å": {"K": 0.156, "Mn": 0.12, "V": 0.106, "O": 0.146}, "rms_displacement_along_one_axis_at_0_K_Å": {"K": 0.067, "Mn": 0.05, "V": 0.044, "O": 0.071}, "rms_displacement_by_axis_at_298_K_Å": {"K": {"c": 0.141, "perpendicular to c": 0.163}, "Mn": {"c": 0.146, "perpendicular to c": 0.104}, "V": {"c": 0.111, "perpendicular to c": 0.103}, "O": {"c": 0.141, "perpendicular to c": 0.149}}}, "ground_state": {"method": "r²SCAN+U", "program": "dft", "energy_above_hull_meV_per_atom": 0, "magnetic_order": "antiferromagnetic"}, "notes_on_the_results": {"notes": ["The zone's boundary is listed only where a wave doubles the cell. The softest mode there has 42% of its kinetic energy on O, 24% on V, 21% on K and 13% on Mn. O moves furthest.", "The forces are those of its calculated antiferromagnetic order at 0 K."]}, "run_times": {"this_property": ["r²SCAN+U single point, 93 runs (spin-polarised): from 25 s (24 atoms, 64 k-points) to 99 s (48 atoms, 32 k-points) on 16 vCPUs (AMD EPYC), summing to 88 min.", "PBEsol+U single point, 2 runs (24 atoms, spin-polarised): 16 s (24 k-points) and 42 s (90 k-points) on 4 vCPUs (Intel Xeon 6975P-C).", "PBEsol+U relaxation (24 atoms, 24 k-points, spin-polarised, 5 steps): 21 s on 4 vCPUs (AMD EPYC 9R45).", "PBEsol+U single point with band energies, 2 runs (24 atoms, 90 k-points, spin-polarised): 46 s (bands at 27 k-points) and 66 s (bands at 16 k-points) on 4 vCPUs.", "PBEsol+U DFPT permittivity and Born charges with their ground state (24 atoms, 54 k-points, further k-points of its own for the field's response, spin-polarised): 51 s on 16 vCPUs (AMD EPYC).", "phonopy, phonon spectrum and thermal properties from given force constants (24 atoms): 4 s on 4 vCPUs (AMD EPYC).", "phonopy, phonon density of states from given force constants (24 atoms): 2 s on 4 vCPUs (AMD EPYC).", "phonopy, phonon dispersion from given force constants (24 atoms): 2 s on 4 vCPUs (AMD EPYC).", "Together these used 24 vCPU-hours."]}}